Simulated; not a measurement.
{"formula": "Mg5Ga12Al2", "space_group": "C2/m", "property": "plasma frequency and Fermi velocity", "method": {"name": "r²SCAN", "program": "The DFT code and BoltzTraP2 26.3.1", "known_error": "In our tests on 28 metals, its plasma frequencies missed the measured ones by 13% in the median and were mostly too high, most of all in the magnets Fe and FeSn, at 1.7 and 2.6 times the measured."}, "notes": ["The sums over the Fermi surface are at 300 K, without spin–orbit coupling. The plasma frequency is Drude's, unscreened. All electrons are taken to have one mean free path λ, which isn't calculated. Correlations that make electrons heavier are left out."], "caution": "Some of these results are doubtful; see the notes after them.", "structure": {"cell": {"a": 17.081, "b": 6.383, "c": 6.547, "beta": 97.41}, "sites": [["Mg", "2a", 0, 0, 0], ["Mg", "4i", 0.2453, 0, 0.9327], ["Mg", "4i", 0.2904, 0, 0.4557], ["Ga", "4i", 0.1309, 0, 0.5772], ["Ga", "4i", 0.4659, 0, 0.7969], ["Ga", "8j", 0.1113, 0.2987, 0.8377], ["Ga", "8j", 0.1485, 0.2071, 0.2277], ["Al", "4h", 0, 0.2308, 0.5]], "relaxed_in": "r²SCAN", "starting_structure": "a calculated one from the Alexandria database"}, "values": {"plasma_frequency_eV": 4.92, "rms_fermi_velocity_1e5_m_per_s": 7.49, "resistivity_times_mean_free_path_1e-16_ohm_m2": 16.5, "lowest_plasma_frequency_eV": 4.39, "highest_plasma_frequency_eV": 5.67, "resistivity_times_mean_free_path_along_best_axis_1e-16_ohm_m2": 13.1, "resistivity_times_mean_free_path_along_worst_axis_1e-16_ohm_m2": 20.2}, "ground_state": {"method": "r²SCAN", "program": "dft", "energy_above_hull_meV_per_atom": 107, "magnetic_order": "none"}, "notes_on_the_results": {"notes": ["The plasma frequency is 5.67 eV at 8° from c, 4.60 along b and 4.39 at 8° from the normal to the bc plane, with a root mean square of 4.92. On their own k-mesh, these sums have 0.31 states per eV and atom at the Fermi level.", "The resistivity times λ is 13.1 × 10⁻¹⁶ Ω m² at 9° from c, 17.9 along b and 20.2 at 9° from the normal to the bc plane, with a harmonic mean of 16.5.", "A check of the slopes at some points suggests that the interpolation makes the plasma frequency about 4% too low."]}, "run_times": {"this_property": ["r²SCAN single point with band energies, 17 runs (19 atoms, 120 k-points): from 9 s (bands at 69 k-points) to 3.0 min (bands at 1,830 k-points) on 16 vCPUs, summing to 20 min.", "BoltzTraP2, band interpolation and Boltzmann transport, 4 runs (19 atoms, 6 bands): from 5 s (69 irreducible k-points) to 10 s (1,326 irreducible k-points) on 4 vCPUs (AMD EPYC), summing to 25 s.", "BoltzTraP2, band interpolation and Boltzmann transport, 2 runs (19 atoms, 6 bands): 30 s (3,660 irreducible k-points) and 4.8 min (10,609 irreducible k-points) on 32 vCPUs (AMD EPYC).", "Together these used 8.3 vCPU-hours."]}}